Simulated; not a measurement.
{"formula": "BiIn3S6", "space_group": "P2_1/m", "property": "surface energy and band edges", "of": {"face": "(1 0 1)", "termination": "Bi, with 3 S at 1.50 Å beneath it as cut"}, "method": {"name": "r²SCAN+rVV10 on a slab", "program": "dft"}, "notes": ["The cut isn't flat, but goes round some atoms.", "The cut breaks 5.2 Bi–S (2.86 Å) bonds per nm², besides 5.2 Bi–S (3.16 Å) contacts, for the two new faces together.", "The slab is bare and stoichiometric. A learned potential (PET-OMat) chose its cut and starting positions, from which r²SCAN+rVV10 relaxed it, with its middle held.", "The values leave out spin–orbit coupling.", "The remaining notes are on the crystal's structure and ground state.", "Without spin–orbit coupling, the gap in r²SCAN+rVV10 of a compound of Pb, Bi or Po can be far wider than the real one, as it is in PbTe and Bi₂Te₃.", "With spin–orbit coupling a gap in r²SCAN+rVV10 is usually too narrow, so it needn't be nearer the real one than the gap without."], "caution": "Some of these results are doubtful; see the notes after them.", "values": {"surface_energy_J_per_m2": null, "ionisation_energy_eV": null, "electron_affinity_eV": null}, "structure": {"cell": {"a": 10.711, "b": 3.869, "c": 12.47, "beta": 116.81}, "sites": [["Bi", "2e", 0.1004, 0.25, 0.4104], ["In", "2e", 0.2775, 0.25, 0.7884], ["In", "2e", 0.4703, 0.25, 0.3624], ["In", "2e", 0.8807, 0.25, 0.0341], ["S", "2e", 0.0267, 0.25, 0.763], ["S", "2e", 0.1518, 0.25, 0.1072], ["S", "2e", 0.4869, 0.25, 0.7484], ["S", "2e", 0.6606, 0.25, 0.5795], ["S", "2e", 0.664, 0.25, 0.0651], ["S", "2e", 0.8494, 0.25, 0.4053]], "relaxed_in": "r²SCAN+rVV10", "starting_structure": "a calculated one from the Alexandria database", "slab": {"atoms": 60, "thickness_A": 18.1, "surface_cell": {"a": 3.87, "b": 19.77, "gamma": 90.0}}}, "ground_state": {"method": "r²SCAN+rVV10", "program": "dft", "energy_above_hull_meV_per_atom": 25, "magnetic_order": "none"}, "notes_on_the_results": {"notes": ["More than 3.5 Å below the face, neighbouring atoms move 0.9 Å against each other as the slab relaxes, so it may no longer be a piece of this crystal. So its figures are unreliable, and none is given as a value."], "on_the_method": {"known_error": "None applies, since it gives no value."}}, "run_times": {"this_property": ["The learned potential PET-OMat, first guess at the structure, which DFT may not use (20 atoms): 12 s on 4 vCPUs (AMD EPYC).", "The learned potential PET-OMat, screening and relaxations of candidate slabs, 3 runs (at most 128 atoms): from 96 s (1 face) to 5.6 min (12 faces) on 16 vCPUs (Intel Xeon), summing to 8.9 min.", "r²SCAN+rVV10 relaxation in a fixed cell (40 atoms, 10 k-points, cell with vacuum, 11 steps): 5 s on one H100 GPU.", "r²SCAN+rVV10 relaxation in a fixed cell, 6 runs (cell with vacuum): from 22 s (40 atoms, 5 k-points, 8 steps) to 98 s (60 atoms, 12 k-points, 8 steps) on 16 vCPUs, summing to 5.0 min.", "r²SCAN+rVV10 single point, 8 runs: from 11 s (20 atoms, 36 k-points) to 1.8 min (60 atoms, 16 k-points, cell with vacuum) on 4 vCPUs, summing to 6.5 min.", "r²SCAN+rVV10 single point, 4 runs (12 k-points, cell with vacuum): from 21 s (40 atoms) to 35 s (60 atoms) on 16 vCPUs (AMD EPYC), summing to 1.8 min.", "r²SCAN+rVV10 single point with band energies, 3 runs (60 atoms, cell with vacuum): from 68 s (12 k-points, bands at 21 k-points) to 85 s (16 k-points, bands at 15 k-points) on 16 vCPUs (AMD EPYC), summing to 3.9 min.", "r²SCAN+rVV10 single point with band energies (20 atoms, 18 k-points, bands at 1 k-point): 7 s on 4 vCPUs (AMD EPYC).", "HSE06 single point with band energies (20 atoms, 18 k-points, bands at 6 k-points): 41 s on 16 vCPUs (AMD EPYC).", "HSE06 single point, 2 runs (40 atoms, 4 k-points, cell with vacuum): 7.3 to 7.6 min each on 16 vCPUs (AMD EPYC).", "Together these used 9.8 vCPU-hours and 5 s of an H100.", "These runs were for 4 cuts of its faces together."]}}